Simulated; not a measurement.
{"formula": "SrMn3(CO3)4", "space_group": "R32", "property": "dielectric response", "method": {"name": "r²SCAN+U (U = 1.7 eV on Mn) finite displacements for the vibrations and the Born charges, by forces and Berry phases, and HSE06 perturbation theory for the electronic permittivity, at 0 K, in its magnetic order and averaged over that order's domains", "program": "dft", "known_error": "In our tests of this method on magnetic insulators in which HSE06 gave a value, most of them with a U, the electronic permittivity was typically 5% from the measured one (12 crystals, whose mean errors reached 10%), and the static one typically 7% (15, many measured at room temperature, whose mean errors reached 21%)."}, "notes": ["Perturbation theory here doesn't take r²SCAN with spin, so the electronic permittivity is HSE06's, on the same structure.", "The indices and the reflectance, at normal incidence, hold well below the gap and above the vibrations, and the polarisability is by Clausius and Mossotti's relation. A single permittivity is a mean over directions, and the single index and the reflectance follow from the mean electronic permittivity. The principal indices are listed lowest first, and the birefringence is their spread.", "Tensors have x along a and y in the plane of a and b, and a Born tensor is that of the atom at its site's listed position, with a row for each direction of the field. An element's sites are numbered in the structure's order.", "The listed frequencies are harmonic, at Γ and transverse, with each degenerate set given once, and a negative one is imaginary. Stability away from Γ wasn't calculated.", "The remaining notes are on the crystal's structure and ground state.", "In our tests on oxides of divalent Mn or Ni, the gap in r²SCAN with a U was mostly too narrow, by up to 1.8 eV.", "r²SCAN+U can choose the wrong magnetic order, or give one to a crystal that really has none."], "structure": {"cell": {"a": 9.816, "c": 8.2}, "sites": [["Sr", "3a", 0, 0, 0], ["Mn", "9d", 0.5389, 0, 0], ["C", "3b", 0, 0, 0.5], ["C", "9e", 0.4577, 0, 0.5], ["O", "9e", 0.5896, 0, 0.5], ["O", "9e", 0.8688, 0, 0.5], ["O", "18f", 0.0043, 0.207, 0.1828]], "relaxed_in": "r²SCAN+U (U = 1.7 eV on Mn)", "starting_structure": "a calculated one from the Alexandria database"}, "values": {"static_permittivity": null, "electronic_permittivity": 2.86, "ionic_permittivity": null, "refractive_index": 1.69, "principal_refractive_indices": [1.564, 1.752, 1.752], "birefringence": 0.188, "reflectance_below_the_gap": 0.066, "electronic_polarisability_Å3_per_formula_unit": 20.9, "static_permittivity_tensor": null, "electronic_permittivity_tensor": [[3.07, 0, 0], [0, 3.07, 0], [0, 0, 2.45]], "born_charges_e": [{"site": "Sr", "mean": 2.49, "tensor": [[2.49, 0, 0], [0, 2.49, 0], [0, 0, 2.47]]}, {"site": "Mn", "mean": 2.53, "tensor": [[2.59, 0, 0], [0, 2.56, -0.03], [0, 0.02, 2.44]]}, {"site": "C1", "mean": 2.39, "tensor": [[3.48, 0, 0], [0, 3.48, 0], [0, 0, 0.21]]}, {"site": "C2", "mean": 2.33, "tensor": [[3.37, 0, 0], [0, 3.27, 0.24], [0, 0.38, 0.37]]}, {"site": "O1", "mean": -1.67, "tensor": [[-2.83, 0, 0], [0, -1.24, -0.18], [0, -0.18, -0.93]]}, {"site": "O2", "mean": -1.65, "tensor": [[-2.87, 0, 0], [0, -1.17, -0.28], [0, -0.2, -0.91]]}, {"site": "O3", "mean": -1.59, "tensor": [[-2.64, -0.02, -0.23], [-0.08, -1.2, -0.22], [-0.28, -0.21, -0.93]]}], "infrared_active_frequencies_cm-1": [-37, 64, 103, 109, 129, 131, 153, 172, 175, 177, 195, 231, 259, 271, 276, 298, 300, 314, 329, 688, 701, 709, 723, 841, 851, 854, 1101, 1404, 1421, 1470, 1488], "permittivity_that_each_adds": null, "other_optical_frequencies_cm-1": [115, 221, 361, 703, 1089, 1107, 1434], "highest_polar_longitudinal_frequency_cm-1": 1592}, "ground_state": {"method": "r²SCAN+U", "program": "dft", "energy_above_hull_meV_per_atom": 20, "magnetic_order": "antiferromagnetic"}, "notes_on_the_results": {"notes": ["The static permittivity is too unsure to count as a result. A vibration at Γ is imaginary, at 37i cm⁻¹, so in r²SCAN+U the crystal would distort, unless zero-point motion or heat holds it. The ions' response holds only at a minimum. Moving the atoms along the vibration at 37i cm⁻¹ would lower the space group to R3. From the electrons and the real vibrations alone, the static permittivity would be 9.81 in the plane of a and b and 6.43 along c, with a mean of 8.68. That leaves out a polar vibration that came out imaginary or at zero, so a real crystal's value may be far higher for a field along that vibration's dipole.", "The lowest optical vibration's kinetic energy is 57% O, 30% Sr and 12% Mn, and the highest one's 73% C and 27% O.", "By site, the lowest vibration's kinetic energy is 35% O1, 30% Sr, 19% O3 and 12% Mn.", "For comparison, the crystal was relaxed again and calculated wholly in PBEsol, with a U of 3.9 eV on Mn. Its volume there is 0.2% smaller. Its gap on the k-mesh is then 3.84 eV. That gives a mean electronic permittivity of 3.13 and no firm static one, with the lowest vibration at 36i cm⁻¹. That relaxation, and any run in PBEsol with phonons or Berry phases, count in this record's times, but not in its values."]}, "run_times": {"this_property": ["r²SCAN+U finite-difference Γ-point phonons with their ground state (40 atoms, 20 k-points, spin-polarised): 17 min on 16 vCPUs (AMD EPYC).", "r²SCAN+U single point with Berry-phase polarisation, 61 runs (40 atoms, 36 k-points, spin-polarised): 18 s to 1.7 min each on 16 vCPUs, summing to 41 min.", "HSE06 single point (40 atoms, 6 k-points, spin-polarised): 38 s on 16 vCPUs (AMD EPYC).", "HSE06 DFPT permittivity and Born charges with their ground state (40 atoms, 6 k-points, further k-points of its own for the field's response, spin-polarised): 5.6 min on 32 vCPUs (AMD EPYC).", "PBEsol+U single point (40 atoms, 20 k-points, spin-polarised): 25 s on 4 vCPUs (AMD EPYC).", "PBEsol+U single point (40 atoms, 108 k-points, spin-polarised): 44 s on 16 vCPUs (AMD EPYC).", "PBEsol+U relaxation (40 atoms, 20 k-points, spin-polarised, 6 steps): 21 s on 16 vCPUs (AMD EPYC).", "PBEsol+U single point with band energies, 3 runs (40 atoms, 108 k-points, spin-polarised): from 56 s (bands at 20 k-points) to 1.7 min (bands at 79 k-points) on 16 vCPUs (AMD EPYC), summing to 4.0 min.", "PBEsol+U DFPT Γ-point phonons, permittivity and Born charges with their ground state (40 atoms, 20 k-points, further k-points of its own for the field's response, spin-polarised): 3.8 min on 16 vCPUs (AMD EPYC).", "Together these used 21 vCPU-hours."]}}